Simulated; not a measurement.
{"material": "amorphous In₄₆Ge₂₂Sn₁₉Zn₁₃ oxide", "nominal_atomic_percent": {"Ge": 8.33, "In": 17.42, "O": 62.12, "Sn": 7.2, "Zn": 4.92}, "how_its_cells_were_made": "The learned potential PET-MAD-S 1.6 cooled 6 melts of about 101 atoms (starting temperature 3300 to 4100 K) at 72 to 89 K/ps, with its pressure corrected to DFT's, to 45% of their starting temperature, and then to 300 K in a few ps. VASP, in r²SCAN+rVV10 without spin, then relaxed each glass's atoms and volume at 0 K. Springs kept the hot anions from pairing. So fast a quench leaves more disorder than a real glass has, and the composition may really crystallise or unmix.", "cell": "Number 6 of 6. One cell's values scatter about the glass's.", "atoms_in_the_cell": {"Ge": 8, "In": 18, "O": 64, "Sn": 8, "Zn": 5}, "structure": {"method": "A learned potential's quench, last relaxed in r²SCAN+rVV10 by our DFT code.", "cubic_cell_side_angstrom": 11.07, "positions_angstrom": {"Ge": [[0.6, 7.15, 2.19], [3.87, 6.34, 2.34], [2.08, 9.77, 1.72], [0.1, 1.56, 6.35], [7.06, 8.78, 7.19], [6.47, 2.56, 10.3], [9.17, 6.95, 6.58], [9.43, 3.37, 1.5]], "In": [[3.31, 4.18, 5.37], [5.67, 4.65, 7.91], [2.57, 1.26, 3.61], [5.29, 8.24, 10.34], [6.14, 6.22, 5.11], [5.36, 10.89, 2.1], [0.79, 4.77, 7.26], [8.2, 0.57, 6.96], [1.72, 0.14, 9.8], [7.72, 10.52, 10.33], [10.41, 10.97, 1.56], [3.87, 7.6, 7.4], [3.48, 3.11, 0.76], [4.43, 8.97, 4.43], [2.46, 10.52, 6.55], [9.25, 7.71, 0.28], [8.2, 8.96, 3.99], [5.98, 3.74, 2.69]], "O": [[5.7, 8.17, 6.2], [9.94, 7.64, 9.4], [8.78, 2.55, 7.82], [3.23, 0.49, 8.13], [4.47, 5.68, 6.47], [2.96, 8.69, 5.85], [9.35, 4.28, 4.27], [9.78, 5.35, 7.02], [1.16, 9.92, 8.17], [3.57, 9.74, 2.64], [6.19, 9.06, 3.26], [7.89, 1.59, 10.68], [6.13, 0.22, 6.82], [0.52, 8.94, 2.18], [6.72, 5.65, 3.19], [9.0, 0.03, 8.77], [9.75, 0.86, 5.56], [2.44, 4.97, 0.41], [4.93, 3.17, 4.42], [8.61, 4.98, 1.2], [1.98, 6.91, 8.24], [4.97, 2.77, 7.02], [0.01, 6.67, 0.62], [1.01, 4.72, 9.28], [11.03, 4.11, 2.02], [4.84, 7.17, 1.13], [9.13, 9.75, 0.48], [4.04, 4.61, 2.38], [7.82, 2.81, 2.37], [6.45, 0.78, 3.66], [10.86, 6.38, 3.51], [10.99, 0.65, 10.71], [6.71, 9.46, 8.76], [9.06, 10.62, 3.22], [7.1, 4.85, 6.4], [1.38, 0.79, 5.45], [2.59, 2.03, 10.25], [4.0, 1.51, 2.06], [4.39, 6.87, 3.96], [10.0, 1.82, 2.38], [3.96, 0.25, 4.97], [10.89, 3.26, 5.96], [6.98, 4.07, 9.48], [4.13, 4.08, 9.32], [0.32, 1.53, 8.09], [2.37, 3.35, 7.1], [7.18, 7.23, 10.93], [1.36, 0.25, 2.22], [7.6, 2.24, 5.37], [5.64, 3.27, 0.61], [2.33, 9.66, 0.02], [4.59, 6.53, 9.19], [8.31, 7.05, 5.02], [9.99, 3.29, 10.82], [1.51, 5.38, 5.38], [8.14, 9.63, 6.09], [5.93, 10.08, 0.28], [2.33, 7.14, 2.27], [1.98, 3.22, 3.9], [5.35, 1.53, 9.45], [10.61, 7.92, 6.58], [4.14, 9.14, 8.81], [7.83, 7.27, 7.67], [8.55, 7.66, 2.33]], "Sn": [[5.53, 1.54, 5.43], [0.33, 4.41, 4.01], [2.82, 5.57, 9.65], [0.37, 8.17, 8.37], [9.83, 1.76, 9.48], [3.53, 2.4, 8.45], [8.46, 1.38, 3.69], [8.77, 3.77, 6.19]], "Zn": [[7.42, 5.35, 10.82], [6.61, 7.41, 1.95], [5.1, 10.82, 8.49], [8.76, 5.85, 3.13], [0.38, 4.73, 0.1]]}}, "density": {"method": "The volume that VASP's r²SCAN+rVV10 gave after the learned potential's quench.", "known_error": "It was 4% from the measured density (root mean square) in 45 oxide glasses and dense films.", "g_per_cm3": 6.06}, "thermal_conductivity": {"method": "Calculated by the harmonic theory of Allen and Feldman, in r²SCAN+rVV10 without spin, by our plane-wave PAW DFT code. That relaxed the cell's atoms again at its volume, to 0.003 eV/Å, and found its force constants by perturbation theory, at 500 eV and Γ. They were interpolated to 4×4×4 wavevectors, with the long-ranged forces of the Born charges. A mode's diffusivity sums its couplings to the others by the heat flux, and we gave that sum's delta function a Gaussian's standard deviation of 0.99 meV, which is four spacings of the lower half of the modes. The modes have Bose–Einstein statistics, and the structure is frozen at every temperature. Anharmonicity, the long free paths of sound waves, any electrons' heat and a film's interfaces are left out.", "known_error": "It usually reads low, and it failed its check on films. For about 55 bulk oxide glasses at room temperature, it gave a median 0.8 of the measured value, and 0.65 to 1.1 for eight in ten. About a quarter of those were measured as diffusivities, which we multiplied by our own heat capacities. For 19 oxide and nitride films the median was 0.8 too, but that range was 0.5 to 1.6, and it predicted the changes between one laboratory's films no better than assuming none. In–Zn and In–Ga–Zn oxides read 0.45 to 0.75, and no oxide of Hf or Zr could be checked. Other temperatures are nearly unchecked, and the cold values can be much lower still, as Si₃N₄'s was at 100 K.", "at_300_k_w_per_m_k": 0.734, "along_x_y_and_z_at_300_k_w_per_m_k": [0.742, 0.738, 0.723], "by_temperature_w_per_m_k": {"100 K": 0.427, "150 K": 0.552, "200 K": 0.635, "250 K": 0.693, "300 K": 0.734, "400 K": 0.784, "500 K": 0.812, "600 K": 0.829}}, "dielectric_response": {"method": "Perturbation theory in r²SCAN+rVV10 by our DFT code, on a shifted 2×2×2 mesh, with the ions' part from the harmonic modes at Γ. One soft mode can dominate that part in a cell.", "known_error": "These weren't themselves checked against measurements. In 356 oxide cells both constants were a median 2% above those of a method in VASP, whose static constant erred by about 25% against measured oxides. That one was 1.6 to 1.8 times too high for five of nine films with much La or Zr, and only 0.4 to 0.6 of the four highest measured constants, those of Nb₂O₅, SrTa₂O₆, LaLuO₃ and a bismuth borate.", "electronic_dielectric_constant": 4.05, "static_dielectric_constant": 12.5, "mean_born_charges_e": {"Ge": 3.47, "In": 3.28, "O": -2.01, "Sn": 3.9, "Zn": 2.19}}, "run_times": ["r²SCAN+rVV10 relaxation, perturbation theory with a field and Allen–Feldman sums in our DFT code (103 atoms): 1,047 s on 16 vCPUs (AMD EPYC)."]}